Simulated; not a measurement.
{"formula": "BaTe2", "space_group": "I4/mcm", "property": "band gap under pressure", "method": {"name": "r²SCAN+rVV10, from cells of slightly less and more volume with the shape and atoms relaxed, at 0 K", "program": "dft", "known_error": "In our tests of r²SCAN on nine mostly stiff crystals without moments, the gap's dE/d ln V was on average 1.0 eV from the measured one and its dE/dP 7 meV per GPa, though a soft crystal's error per GPa can be many times that."}, "notes": ["The slopes leave out spin–orbit coupling, which can change them.", "The remaining notes are on the crystal's structure and ground state.", "Without spin–orbit coupling, a narrow gap in r²SCAN+rVV10 of a compound of Sb, Te, Hg or Tl can be too wide as well as too narrow."], "caution": "Some of these results are doubtful; see the notes after them.", "structure": {"cell": {"a": 7.204, "c": 8.925}, "sites": [["Ba", "4a", 0, 0, 0.25], ["Te", "8h", 0.1368, 0.6368, 0]], "relaxed_in": "r²SCAN+rVV10", "starting_structure": "a calculated one from the Materials Project"}, "values": {"gap_slope_with_pressure_meV_per_GPa": -13.2, "gap_slope_with_log_volume_eV": 0.44, "least_direct_gap_slope_with_log_volume_eV": -0.4, "hydrostatic_bulk_modulus_GPa": 33.2}, "ground_state": {"method": "r²SCAN+rVV10", "program": "dft", "energy_above_hull_meV_per_atom": 0, "band_gap_eV": 0.73, "band_gap_with_spin_orbit_eV": 0.68, "magnetic_order": "none"}, "notes_on_the_results": {"notes": ["With 2% less and more volume (steps of 0.02 in ln V), and the shape and atoms relaxed, the pressure changes by +0.70 and −0.63 GPa, which is a bulk modulus of 33.2 GPa. Each 1% of volume changes a by 0.29% and c by 0.43%.", "The r²SCAN+rVV10 gap changes by −9 meV when squeezed and by +9 meV when stretched, so dE/d ln V is 0.44 eV and dE/dP is −13.2 meV per GPa.", "The least direct gap changes by +8 meV when squeezed and by −8 meV when stretched, so its dE/d ln V is −0.40 eV and its dE/dP is 12.1 meV per GPa.", "A slope of under 1 eV in the volume is within the method's error, so even its sign is unsure.", "The remaining notes are on the crystal's structure and ground state.", "Learned potentials relaxed some other structures of this formula and put them higher, and DFT didn't calculate them, so one may still be lower."]}, "run_times": {"this_property": ["r²SCAN+rVV10 relaxation in a fixed cell, 5 runs (6 atoms, 192 k-points): from 7 s (1 step) to 16 s (3 steps) on 16 vCPUs (AMD EPYC), summing to 52 s.", "r²SCAN+rVV10 single point with band energies, 3 runs (6 atoms, 5×5×5 k-mesh): from 14 s (bands at 28 k-points) to 22 s (bands at 40 k-points) on 4 vCPUs (AMD EPYC), summing to 51 s.", "Together these used 17 vCPU-minutes."]}}